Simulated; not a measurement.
{"material": "amorphous Hf₀.₉Zr₀.₁O₂ on 4H-SiC", "family": "amorphous insulators on GaN and silicon carbide", "design": {"channel": "4H-SiC", "host": "Hf", "guest": "Zr", "share": 0.1, "nitrogen": 0}, "what": "one periodic stack of amorphous Hf₀.₉Zr₀.₁O₂ and 4H-SiC(0001), with two interfaces", "formula": "Hf28Zr3C120H24O74Si120", "method": "Quenched from the melt with the learned potential PET-MAD, and partly relaxed in r²SCAN with the channel's inner planes held. The barriers use this stack's line-up, HSE06 edges for the channel, and dielectric-dependent PBE0 edges for the vibrating glass. The channel is two mirrored halves, whose backs are capped with hydrogen and face each other across a gap.", "check_against_measurements": {"summary": "Barriers for holes were compared with 18 photoemission values from three groups, mostly of simple oxides on GaN. A change of insulator within one group's values was 0.63 eV off, against 1.03 eV for predicting no change, but among the metal oxides alone it was hardly better than predicting no change. Barriers for electrons failed the same check (1.6 eV off, no better than no change), and oxynitrides, the interface's own dipole and the other properties are unchecked.", "properties": {"barrier for holes": {"bar": "missed, with an error in a change of 0.63 eV, where 0.5 was allowed and predicting no change gives 1.03", "least_change_taken_as_resolved": "0.65 eV"}}, "failed": {"barrier for electrons": "an error in a change of 1.63 eV, against a bar of 0.50 and 1.60 for predicting no change"}}, "known_limit": "Against 12 measured cases on GaN and SiC, ten of this method's conduction edges were within about 0.8 eV, as often high as low. MgO's was about 3 eV too low, and that of an oxide of Al and Ti 1.5 eV too high. So a change in the barrier for electrons between insulators was no better than predicting none.", "caveats": ["By our own rule, a cell is partly crystallised if its cations' strongest Bragg peak is over half a perfect crystal's. Glassy ones have 0.15 to 0.4 of it, and some lie between.", "The hybrid's gaps of these glasses can miss those of real films by about 2 eV either way. Silica's is 9.9 eV against a measured 8.9 (Afanas'ev and Stesmans, 2000), and MgO's barriers on GaN are 2.3 eV for holes and 0.1 for electrons, against a measured 1.2 and 2.8 (Supardan and colleagues, 2019)."], "against_photoemission": "This very pair wasn't compared. In the check's HfO₂ on 4H-SiC, the insulator's conduction edge over the channel's valence edge is 0.23 eV above one group's measured value, and the barrier for holes is 0.57 eV above one group's measured value. This design may miss by another amount.", "quench_ps": 13.8, "partly_crystallised": false, "strongest_bragg_peak_of_the_cations": 0.408, "barriers_ev": {"electrons": 0.772, "holes": 2.216}, "r2scan_gap_at_one_k_point_ev": 2.805, "largest_force_left_ev_angstrom": 0.099, "structure_from_learned_potential": {"lattice_angstrom": [[9.228, 5.328, 0.0], [-9.228, 5.328, 0.0], [0.0, 0.0, 43.619]], "sites_fractional": [["Si", 0.9976, 0.5029, 0.6289], ["Si", 0.166, 0.8358, 0.6277], ["Si", 0.9979, 0.0065, 0.6301], ["Si", 0.1653, 0.3364, 0.6313], ["Si", 0.3319, 0.6707, 0.6291], ["Si", 0.3288, 0.173, 0.6285], ["Si", 0.4998, 0.5033, 0.6292], ["Si", 0.6634, 0.8337, 0.6278], ["Si", 0.5013, 0.0075, 0.6283], ["Si", 0.6653, 0.3376, 0.6264], ["Si", 0.8324, 0.6699, 0.628], ["Si", 0.8288, 0.1684, 0.6294], ["C", 0.1649, 0.6689, 0.6137], ["C", 0.3323, 0.0053, 0.6145], ["C", 0.1632, 0.1705, 0.6146], ["C", 0.3317, 0.5023, 0.6155], ["C", 0.4982, 0.8376, 0.6145], ["C", 0.4966, 0.3358, 0.6139], ["C", 0.6649, 0.6684, 0.6135], ["C", 0.8315, 0.0029, 0.6145], ["C", 0.6665, 0.1703, 0.6132], ["C", 0.8333, 0.5038, 0.6133], ["C", 0.9999, 0.8393, 0.6151], ["C", 0.9982, 0.3348, 0.6157], ["Si", 0.1662, 0.6668, 0.5706], ["Si", 0.3332, 0.0011, 0.5708], ["Si", 0.1658, 0.1673, 0.571], ["Si", 0.3327, 0.5001, 0.5715], ["Si", 0.4995, 0.834, 0.5709], ["Si", 0.499, 0.3337, 0.5706], ["Si", 0.666, 0.6666, 0.5706], ["Si", 0.8333, 0.0007, 0.571], ["Si", 0.6669, 0.1669, 0.5703], ["Si", 0.8337, 0.5008, 0.5704], ["Si", 1.0, 0.8347, 0.571], ["Si", 0.9998, 0.3334, 0.5715], ["C", 0.1667, 0.5, 0.5562], ["C", 0.3333, 0.8333, 0.5562], ["C", 0.1667, 1.0, 0.5562], ["C", 0.3333, 0.3333, 0.5562], ["C", 0.5, 0.6667, 0.5562], ["C", 0.5, 0.1667, 0.5562], ["C", 0.6667, 0.5, 0.5562], ["C", 0.8333, 0.8333, 0.5562], ["C", 0.6667, 1.0, 0.5562], ["C", 0.8333, 0.3333, 0.5562], ["C", 0.0, 0.6667, 0.5562], ["C", 0.0, 0.1667, 0.5562], ["Si", 0.1667, 0.5, 0.5128], ["Si", 0.3333, 0.8333, 0.5128], ["Si", 0.1667, 1.0, 0.5128], ["Si", 0.3333, 0.3333, 0.5128], ["Si", 0.5, 0.6667, 0.5128], ["Si", 0.5, 0.1667, 0.5128], ["Si", 0.6667, 0.5, 0.5128], ["Si", 0.8333, 0.8333, 0.5128], ["Si", 0.6667, 1.0, 0.5128], ["Si", 0.8333, 0.3333, 0.5128], ["Si", 0.0, 0.6667, 0.5128], ["Si", 0.0, 0.1667, 0.5128], ["C", 0.1667, 0.6667, 0.4984], ["C", 0.3333, 0.0, 0.4984], ["C", 0.1667, 0.1667, 0.4984], ["C", 0.3333, 0.5, 0.4984], ["C", 0.5, 0.8333, 0.4984], ["C", 0.5, 0.3333, 0.4984], ["C", 0.6667, 0.6667, 0.4984], ["C", 0.8333, 0.0, 0.4984], ["C", 0.6667, 0.1667, 0.4984], ["C", 0.8333, 0.5, 0.4984], ["C", 0.0, 0.8333, 0.4984], ["C", 0.0, 0.3333, 0.4984], ["Si", 0.1667, 0.6667, 0.4551], ["Si", 0.3333, 0.0, 0.4551], ["Si", 0.1667, 0.1667, 0.4551], ["Si", 0.3333, 0.5, 0.4551], ["Si", 0.5, 0.8333, 0.4551], ["Si", 0.5, 0.3333, 0.4551], ["Si", 0.6667, 0.6667, 0.4551], ["Si", 0.8333, 0.0, 0.4551], ["Si", 0.6667, 0.1667, 0.4551], ["Si", 0.8333, 0.5, 0.4551], ["Si", 0.0, 0.8333, 0.4551], ["Si", 0.0, 0.3333, 0.4551], ["C", 1.0, 0.5, 0.4408], ["C", 0.1667, 0.8333, 0.4408], ["C", 0.0, 0.0, 0.4408], ["C", 0.1667, 0.3333, 0.4408], ["C", 0.3333, 0.6667, 0.4408], ["C", 0.3333, 0.1667, 0.4408], ["C", 0.5, 0.5, 0.4408], ["C", 0.6667, 0.8333, 0.4408], ["C", 0.5, 1.0, 0.4408], ["C", 0.6667, 0.3333, 0.4408], ["C", 0.8333, 0.6667, 0.4408], ["C", 0.8333, 0.1667, 0.4408], ["Si", 1.0, 0.5, 0.3974], ["Si", 0.1667, 0.8333, 0.3974], ["Si", 0.0, 0.0, 0.3974], ["Si", 0.1667, 0.3333, 0.3974], ["Si", 0.3333, 0.6667, 0.3974], ["Si", 0.3333, 0.1667, 0.3974], ["Si", 0.5, 0.5, 0.3974], ["Si", 0.6667, 0.8333, 0.3974], ["Si", 0.5, 1.0, 0.3974], ["Si", 0.6667, 0.3333, 0.3974], ["Si", 0.8333, 0.6667, 0.3974], ["Si", 0.8333, 0.1667, 0.3974], ["C", 0.1667, 0.6667, 0.3829], ["C", 0.3333, 0.0, 0.3829], ["C", 0.1667, 0.1667, 0.3829], ["C", 0.3333, 0.5, 0.3829], ["C", 0.5, 0.8333, 0.3829], ["C", 0.5, 0.3333, 0.3829], ["C", 0.6667, 0.6667, 0.3829], ["C", 0.8333, 0.0, 0.3829], ["C", 0.6667, 0.1667, 0.3829], ["C", 0.8333, 0.5, 0.3829], ["C", 0.0, 0.8333, 0.3829], ["C", 0.0, 0.3333, 0.3829], ["H", 0.1667, 0.6667, 0.3584], ["H", 0.3333, 0.0, 0.3584], ["H", 0.1667, 0.1667, 0.3584], ["H", 0.3333, 0.5, 0.3584], ["H", 0.5, 0.8333, 0.3584], ["H", 0.5, 0.3333, 0.3584], ["H", 0.6667, 0.6667, 0.3584], ["H", 0.8333, 0.0, 0.3584], ["H", 0.6667, 0.1667, 0.3584], ["H", 0.8333, 0.5, 0.3584], ["H", 0.0, 0.8333, 0.3584], ["H", 0.0, 0.3333, 0.3584], ["Si", 0.0007, 0.5022, 0.0007], ["Si", 0.1661, 0.8351, 0.999], ["Si", 0.0, 0.0017, 0.0007], ["Si", 0.1675, 0.3358, 0.0009], ["Si", 0.3358, 0.6706, 0.9994], ["Si", 0.3343, 0.1725, 0.9991], ["Si", 0.5027, 0.505, 0.9997], ["Si", 0.6682, 0.8363, 0.0009], ["Si", 0.5058, 0.0037, 0.9983], ["Si", 0.666, 0.3356, 0.0007], ["Si", 0.834, 0.6668, 0.0004], ["Si", 0.835, 0.1688, 0.0007], ["C", 0.1681, 0.6697, 0.0139], ["C", 0.3352, 0.0029, 0.012], ["C", 0.1667, 0.1686, 0.0146], ["C", 0.3353, 0.5031, 0.014], ["C", 0.501, 0.8358, 0.0143], ["C", 0.5003, 0.3372, 0.0143], ["C", 0.6684, 0.6686, 0.0143], ["C", 0.8341, 0.0019, 0.0149], ["C", 0.6681, 0.1695, 0.0144], ["C", 0.8343, 0.5016, 0.0148], ["C", 0.0005, 0.8342, 0.0144], ["C", 0.0016, 0.3362, 0.0146], ["Si", 0.167, 0.6675, 0.0575], ["Si", 0.3337, 0.0005, 0.0567], ["Si", 0.1667, 0.167, 0.0578], ["Si", 0.3339, 0.5006, 0.0576], ["Si", 0.5, 0.8339, 0.0575], ["Si", 0.4998, 0.334, 0.0576], ["Si", 0.6668, 0.6667, 0.0578], ["Si", 0.8334, 0.0003, 0.058], ["Si", 0.6666, 0.1669, 0.0576], ["Si", 0.8335, 0.5003, 0.0579], ["Si", 0.0002, 0.8333, 0.0577], ["Si", 0.0002, 0.3338, 0.0579], ["C", 0.1667, 0.5, 0.072], ["C", 0.3333, 0.8333, 0.072], ["C", 0.1667, 1.0, 0.072], ["C", 0.3333, 0.3333, 0.072], ["C", 0.5, 0.6667, 0.072], ["C", 0.5, 0.1667, 0.072], ["C", 0.6667, 0.5, 0.072], ["C", 0.8333, 0.8333, 0.072], ["C", 0.6667, 1.0, 0.072], ["C", 0.8333, 0.3333, 0.072], ["C", 0.0, 0.6667, 0.072], ["C", 0.0, 0.1667, 0.072], ["Si", 0.1667, 0.5, 0.1154], ["Si", 0.3333, 0.8333, 0.1154], ["Si", 0.1667, 1.0, 0.1154], ["Si", 0.3333, 0.3333, 0.1154], ["Si", 0.5, 0.6667, 0.1154], ["Si", 0.5, 0.1667, 0.1154], ["Si", 0.6667, 0.5, 0.1154], ["Si", 0.8333, 0.8333, 0.1154], ["Si", 0.6667, 1.0, 0.1154], ["Si", 0.8333, 0.3333, 0.1154], ["Si", 0.0, 0.6667, 0.1154], ["Si", 0.0, 0.1667, 0.1154], ["C", 0.1667, 0.6667, 0.1299], ["C", 0.3333, 0.0, 0.1299], ["C", 0.1667, 0.1667, 0.1299], ["C", 0.3333, 0.5, 0.1299], ["C", 0.5, 0.8333, 0.1299], ["C", 0.5, 0.3333, 0.1299], ["C", 0.6667, 0.6667, 0.1299], ["C", 0.8333, 0.0, 0.1299], ["C", 0.6667, 0.1667, 0.1299], ["C", 0.8333, 0.5, 0.1299], ["C", 0.0, 0.8333, 0.1299], ["C", 0.0, 0.3333, 0.1299], ["Si", 0.1667, 0.6667, 0.1732], ["Si", 0.3333, 0.0, 0.1732], ["Si", 0.1667, 0.1667, 0.1732], ["Si", 0.3333, 0.5, 0.1732], ["Si", 0.5, 0.8333, 0.1732], ["Si", 0.5, 0.3333, 0.1732], ["Si", 0.6667, 0.6667, 0.1732], ["Si", 0.8333, 0.0, 0.1732], ["Si", 0.6667, 0.1667, 0.1732], ["Si", 0.8333, 0.5, 0.1732], ["Si", 0.0, 0.8333, 0.1732], ["Si", 0.0, 0.3333, 0.1732], ["C", 1.0, 0.5, 0.1875], ["C", 0.1667, 0.8333, 0.1875], ["C", 0.0, 0.0, 0.1875], ["C", 0.1667, 0.3333, 0.1875], ["C", 0.3333, 0.6667, 0.1875], ["C", 0.3333, 0.1667, 0.1875], ["C", 0.5, 0.5, 0.1875], ["C", 0.6667, 0.8333, 0.1875], ["C", 0.5, 1.0, 0.1875], ["C", 0.6667, 0.3333, 0.1875], ["C", 0.8333, 0.6667, 0.1875], ["C", 0.8333, 0.1667, 0.1875], ["Si", 1.0, 0.5, 0.2309], ["Si", 0.1667, 0.8333, 0.2309], ["Si", 0.0, 0.0, 0.2309], ["Si", 0.1667, 0.3333, 0.2309], ["Si", 0.3333, 0.6667, 0.2309], ["Si", 0.3333, 0.1667, 0.2309], ["Si", 0.5, 0.5, 0.2309], ["Si", 0.6667, 0.8333, 0.2309], ["Si", 0.5, 1.0, 0.2309], ["Si", 0.6667, 0.3333, 0.2309], ["Si", 0.8333, 0.6667, 0.2309], ["Si", 0.8333, 0.1667, 0.2309], ["C", 0.1667, 0.6667, 0.2454], ["C", 0.3333, 0.0, 0.2454], ["C", 0.1667, 0.1667, 0.2454], ["C", 0.3333, 0.5, 0.2454], ["C", 0.5, 0.8333, 0.2454], ["C", 0.5, 0.3333, 0.2454], ["C", 0.6667, 0.6667, 0.2454], ["C", 0.8333, 0.0, 0.2454], ["C", 0.6667, 0.1667, 0.2454], ["C", 0.8333, 0.5, 0.2454], ["C", 0.0, 0.8333, 0.2454], ["C", 0.0, 0.3333, 0.2454], ["H", 0.1667, 0.6667, 0.2699], ["H", 0.3333, 0.0, 0.2699], ["H", 0.1667, 0.1667, 0.2699], ["H", 0.3333, 0.5, 0.2699], ["H", 0.5, 0.8333, 0.2699], ["H", 0.5, 0.3333, 0.2699], ["H", 0.6667, 0.6667, 0.2699], ["H", 0.8333, 0.0, 0.2699], ["H", 0.6667, 0.1667, 0.2699], ["H", 0.8333, 0.5, 0.2699], ["H", 0.0, 0.8333, 0.2699], ["H", 0.0, 0.3333, 0.2699], ["O", 0.9969, 0.0887, 0.8526], ["Hf", 0.6967, 0.2354, 0.6969], ["O", 0.3398, 0.0786, 0.8574], ["O", 0.1685, 0.338, 0.9628], ["O", 0.0727, 0.6671, 0.7807], ["O", 0.4336, 0.3036, 0.7919], ["O", 0.8613, 0.8057, 0.8448], ["Hf", 0.1289, 0.856, 0.7523], ["O", 0.5044, 0.1375, 0.7195], ["O", 0.1873, 0.5622, 0.8433], ["O", 0.8297, 0.6686, 0.665], ["O", 0.5736, 0.1165, 0.8956], ["O", 0.9634, 0.8568, 0.7749], ["O", 0.8304, 0.5216, 0.8342], ["Hf", 0.1631, 0.6531, 0.6932], ["O", 0.544, 0.5016, 0.8502], ["O", 0.3272, 0.9806, 0.7722], ["Hf", 0.0085, 0.2889, 0.9285], ["Hf", 0.558, 0.2681, 0.8759], ["O", 0.9647, 0.1266, 0.7249], ["O", 0.5013, 0.5159, 0.9611], ["O", 0.4188, 0.5412, 0.9049], ["Hf", 0.2944, 0.7827, 0.8551], ["O", 0.992, 0.0232, 0.6684], ["O", 0.426, 0.9267, 0.8232], ["Hf", 0.8227, 0.9367, 0.8776], ["O", 0.308, 0.8001, 0.8992], ["O", 0.0842, 0.7312, 0.8481], ["O", 0.0081, 0.1782, 0.7896], ["O", 0.8356, 0.6621, 0.9621], ["O", 0.1793, 0.8381, 0.6659], ["O", 0.1572, 0.2491, 0.9068], ["O", 0.9092, 0.376, 0.7859], ["O", 0.6079, 0.6658, 0.7987], ["Zr", 0.1912, 0.1386, 0.8702], ["Hf", 0.359, 0.5599, 0.749], ["O", 0.1957, 0.5498, 0.7267], ["O", 0.0149, 0.6806, 0.7237], ["O", 0.6201, 0.8718, 0.9038], ["O", 0.584, 0.2662, 0.8304], ["Hf", 0.3906, 0.1, 0.8122], ["O", 0.7639, 0.5595, 0.7737], ["O", 0.0467, 0.946, 0.8949], ["O", 0.3971, 0.2714, 0.8977], ["Hf", 0.3678, 0.5189, 0.859], ["Hf", 0.6747, 0.5816, 0.6958], ["O", 0.2938, 0.4933, 0.7911], ["Hf", 0.8194, 0.4696, 0.9335], ["Hf", 0.1557, 0.1994, 0.7041], ["O", 0.7929, 0.7992, 0.7167], ["Hf", 0.3376, 0.3436, 0.9336], ["O", 0.6362, 0.0756, 0.781], ["O", 0.8557, 0.3108, 0.7298], ["O", 0.0034, 0.5104, 0.6664], ["O", 0.5117, 0.5034, 0.6667], ["Hf", 0.5945, 0.7021, 0.9278], ["O", 0.3332, 0.6739, 0.9618], ["O", 0.6831, 0.0309, 0.7228], ["Hf", 0.4903, 0.9679, 0.7472], ["O", 0.1769, 0.0745, 0.8111], ["O", 0.4589, 0.7268, 0.8465], ["O", 0.7855, 0.7524, 0.907], ["O", 0.6682, 0.3486, 0.9635], ["O", 1.0, 0.5035, 0.9625], ["O", 0.7414, 0.9616, 0.8369], ["O", 0.6662, 0.3401, 0.6634], ["O", 0.8266, 0.3017, 0.9178], ["O", 0.3113, 0.1704, 0.667], ["O", 0.7251, 0.445, 0.7172], ["O", 0.1246, 0.486, 0.9104], ["Hf", 0.1872, 0.6682, 0.9313], ["O", 0.2537, 0.3205, 0.8409], ["O", 0.3349, 0.1969, 0.9622], ["O", 0.5293, 0.0108, 0.9615], ["O", 0.2989, 0.8504, 0.7203], ["O", 0.1661, 0.3263, 0.6689], ["Hf", 0.7403, 0.736, 0.7615], ["O", 0.3233, 0.6744, 0.6663], ["Hf", 0.9898, 0.844, 0.9349], ["Zr", 0.621, 0.4709, 0.8114], ["O", 0.5047, 0.0315, 0.6659], ["O", 0.8699, 0.0919, 0.9085], ["O", 0.9904, 0.6642, 0.9124], ["O", 0.9996, 0.9922, 0.9633], ["O", 0.6669, 0.8331, 0.9635], ["Hf", 0.6725, 0.0674, 0.9268], ["O", 0.2562, 0.3247, 0.7421], ["O", 0.181, 0.0263, 0.7204], ["O", 0.665, 0.8329, 0.6652], ["O", 0.7213, 0.4681, 0.8935], ["Hf", 0.8902, 0.666, 0.869], ["O", 0.5555, 0.5913, 0.7347], ["O", 0.4623, 0.779, 0.7641], ["O", 0.7725, 0.9332, 0.7785], ["Hf", 0.8074, 0.9746, 0.6945], ["Hf", 0.9424, 0.9802, 0.8111], ["Hf", 0.2313, 0.2852, 0.7914], ["O", 0.8084, 0.1567, 0.6678], ["Hf", 0.3314, 0.0174, 0.6904], ["O", 0.8435, 0.1691, 0.9635], ["Zr", 0.5747, 0.8548, 0.8088], ["Hf", 0.8903, 0.5012, 0.7491], ["O", 0.149, 0.8229, 0.9605], ["Hf", 0.0193, 0.5423, 0.8166], ["Hf", 0.8439, 0.164, 0.762]]}, "structure_after_r2scan": {"lattice_angstrom": [[9.228, 5.328, 0.0], [-9.228, 5.328, 0.0], [0.0, 0.0, 43.619]], "sites_fractional": [["Si", 0.9978, 0.4986, 0.6286], ["Si", 0.1665, 0.8308, 0.6277], ["Si", 0.9979, 0.0011, 0.6294], ["Si", 0.1656, 0.3314, 0.631], ["Si", 0.3328, 0.6665, 0.6285], ["Si", 0.3285, 0.1671, 0.6285], ["Si", 0.5, 0.4994, 0.6288], ["Si", 0.6631, 0.8304, 0.6272], ["Si", 0.5017, 0.0037, 0.6278], ["Si", 0.6649, 0.3337, 0.6269], ["Si", 0.832, 0.6657, 0.6277], ["Si", 0.8296, 0.164, 0.6292], ["C", 0.1651, 0.6648, 0.6135], ["C", 0.3322, 0.001, 0.6143], ["C", 0.1637, 0.1662, 0.6144], ["C", 0.332, 0.4984, 0.6153], ["C", 0.4982, 0.8345, 0.614], ["C", 0.4964, 0.3315, 0.6141], ["C", 0.665, 0.6652, 0.6133], ["C", 0.8318, 0.9992, 0.6142], ["C", 0.6673, 0.1678, 0.6134], ["C", 0.8328, 0.4997, 0.6134], ["C", 0.0003, 0.8348, 0.615], ["C", 0.9987, 0.3311, 0.6156], ["Si", 0.1662, 0.6661, 0.5706], ["Si", 0.3331, 0.0003, 0.5707], ["Si", 0.1659, 0.1667, 0.571], ["Si", 0.3328, 0.4993, 0.5713], ["Si", 0.4994, 0.8335, 0.5707], ["Si", 0.4989, 0.3328, 0.5707], ["Si", 0.666, 0.666, 0.5705], ["Si", 0.8334, 0.0002, 0.5708], ["Si", 0.6671, 0.1668, 0.5704], ["Si", 0.8335, 0.4999, 0.5705], ["Si", 0.0001, 0.8339, 0.571], ["Si", 0.9999, 0.3327, 0.5714], ["C", 0.1667, 0.5, 0.5562], ["C", 0.3333, 0.8333, 0.5562], ["C", 0.1667, 1.0, 0.5562], ["C", 0.3333, 0.3333, 0.5562], ["C", 0.5, 0.6667, 0.5562], ["C", 0.5, 0.1667, 0.5562], ["C", 0.6667, 0.5, 0.5562], ["C", 0.8333, 0.8333, 0.5562], ["C", 0.6667, 1.0, 0.5562], ["C", 0.8333, 0.3333, 0.5562], ["C", 0.0, 0.6667, 0.5562], ["C", 0.0, 0.1667, 0.5562], ["Si", 0.1667, 0.5, 0.5128], ["Si", 0.3333, 0.8333, 0.5128], ["Si", 0.1667, 1.0, 0.5128], ["Si", 0.3333, 0.3333, 0.5128], ["Si", 0.5, 0.6667, 0.5128], ["Si", 0.5, 0.1667, 0.5128], ["Si", 0.6667, 0.5, 0.5128], ["Si", 0.8333, 0.8333, 0.5128], ["Si", 0.6667, 1.0, 0.5128], ["Si", 0.8333, 0.3333, 0.5128], ["Si", 0.0, 0.6667, 0.5128], ["Si", 0.0, 0.1667, 0.5128], ["C", 0.1667, 0.6667, 0.4984], ["C", 0.3333, 0.0, 0.4984], ["C", 0.1667, 0.1667, 0.4984], ["C", 0.3333, 0.5, 0.4984], ["C", 0.5, 0.8333, 0.4984], ["C", 0.5, 0.3333, 0.4984], ["C", 0.6667, 0.6667, 0.4984], ["C", 0.8333, 0.0, 0.4984], ["C", 0.6667, 0.1667, 0.4984], ["C", 0.8333, 0.5, 0.4984], ["C", 0.0, 0.8333, 0.4984], ["C", 0.0, 0.3333, 0.4984], ["Si", 0.1667, 0.6667, 0.4551], ["Si", 0.3333, 0.0, 0.4551], ["Si", 0.1667, 0.1667, 0.4551], ["Si", 0.3333, 0.5, 0.4551], ["Si", 0.5, 0.8333, 0.4551], ["Si", 0.5, 0.3333, 0.4551], ["Si", 0.6667, 0.6667, 0.4551], ["Si", 0.8333, 0.0, 0.4551], ["Si", 0.6667, 0.1667, 0.4551], ["Si", 0.8333, 0.5, 0.4551], ["Si", 0.0, 0.8333, 0.4551], ["Si", 0.0, 0.3333, 0.4551], ["C", 1.0, 0.5, 0.4408], ["C", 0.1667, 0.8333, 0.4408], ["C", 0.0, 0.0, 0.4408], ["C", 0.1667, 0.3333, 0.4408], ["C", 0.3333, 0.6667, 0.4408], ["C", 0.3333, 0.1667, 0.4408], ["C", 0.5, 0.5, 0.4408], ["C", 0.6667, 0.8333, 0.4408], ["C", 0.5, 1.0, 0.4408], ["C", 0.6667, 0.3333, 0.4408], ["C", 0.8333, 0.6667, 0.4408], ["C", 0.8333, 0.1667, 0.4408], ["Si", 1.0, 0.5, 0.3974], ["Si", 0.1667, 0.8333, 0.3974], ["Si", 0.0, 0.0, 0.3974], ["Si", 0.1667, 0.3333, 0.3974], ["Si", 0.3333, 0.6667, 0.3974], ["Si", 0.3333, 0.1667, 0.3974], ["Si", 0.5, 0.5, 0.3974], ["Si", 0.6667, 0.8333, 0.3974], ["Si", 0.5, 1.0, 0.3974], ["Si", 0.6667, 0.3333, 0.3974], ["Si", 0.8333, 0.6667, 0.3974], ["Si", 0.8333, 0.1667, 0.3974], ["C", 0.1667, 0.6667, 0.3829], ["C", 0.3333, 0.0, 0.3829], ["C", 0.1667, 0.1667, 0.3829], ["C", 0.3333, 0.5, 0.3829], ["C", 0.5, 0.8333, 0.3829], ["C", 0.5, 0.3333, 0.3829], ["C", 0.6667, 0.6667, 0.3829], ["C", 0.8333, 0.0, 0.3829], ["C", 0.6667, 0.1667, 0.3829], ["C", 0.8333, 0.5, 0.3829], ["C", 0.0, 0.8333, 0.3829], ["C", 0.0, 0.3333, 0.3829], ["H", 0.1667, 0.6667, 0.3584], ["H", 0.3333, 0.0, 0.3584], ["H", 0.1667, 0.1667, 0.3584], ["H", 0.3333, 0.5, 0.3584], ["H", 0.5, 0.8333, 0.3584], ["H", 0.5, 0.3333, 0.3584], ["H", 0.6667, 0.6667, 0.3584], ["H", 0.8333, 0.0, 0.3584], ["H", 0.6667, 0.1667, 0.3584], ["H", 0.8333, 0.5, 0.3584], ["H", 0.0, 0.8333, 0.3584], ["H", 0.0, 0.3333, 0.3584], ["Si", 0.0005, 0.4996, 0.0007], ["Si", 0.1664, 0.8325, 0.999], ["Si", 0.0, 0.9991, 0.0004], ["Si", 0.1676, 0.333, 0.0007], ["Si", 0.3357, 0.668, 0.9995], ["Si", 0.3343, 0.1698, 0.9991], ["Si", 0.5022, 0.5024, 0.9998], ["Si", 0.6678, 0.8338, 0.0004], ["Si", 0.5063, 0.0016, 0.9978], ["Si", 0.6657, 0.3332, 0.0005], ["Si", 0.833, 0.6639, 0.0004], ["Si", 0.8351, 0.1656, 0.0004], ["C", 0.1681, 0.6674, 0.0138], ["C", 0.3356, 0.0007, 0.0118], ["C", 0.1666, 0.166, 0.0144], ["C", 0.3348, 0.5007, 0.0139], ["C", 0.5011, 0.8339, 0.014], ["C", 0.5004, 0.335, 0.0143], ["C", 0.668, 0.6667, 0.0142], ["C", 0.834, 0.9993, 0.0147], ["C", 0.6684, 0.1675, 0.0141], ["C", 0.834, 0.4992, 0.0148], ["C", 0.0005, 0.8319, 0.0142], ["C", 0.0015, 0.3336, 0.0144], ["Si", 0.167, 0.667, 0.0575], ["Si", 0.3338, 0.0, 0.0566], ["Si", 0.1665, 0.1664, 0.0576], ["Si", 0.3337, 0.5002, 0.0575], ["Si", 0.5, 0.8336, 0.0574], ["Si", 0.4998, 0.3337, 0.0576], ["Si", 0.6667, 0.6664, 0.0577], ["Si", 0.8333, 0.9997, 0.0578], ["Si", 0.6667, 0.1665, 0.0574], ["Si", 0.8334, 0.4998, 0.0579], ["Si", 0.0001, 0.8328, 0.0576], ["Si", 0.0001, 0.3333, 0.0578], ["C", 0.1667, 0.5, 0.072], ["C", 0.3333, 0.8333, 0.072], ["C", 0.1667, 1.0, 0.072], ["C", 0.3333, 0.3333, 0.072], ["C", 0.5, 0.6667, 0.072], ["C", 0.5, 0.1667, 0.072], ["C", 0.6667, 0.5, 0.072], ["C", 0.8333, 0.8333, 0.072], ["C", 0.6667, 1.0, 0.072], ["C", 0.8333, 0.3333, 0.072], ["C", 0.0, 0.6667, 0.072], ["C", 0.0, 0.1667, 0.072], ["Si", 0.1667, 0.5, 0.1154], ["Si", 0.3333, 0.8333, 0.1154], ["Si", 0.1667, 1.0, 0.1154], ["Si", 0.3333, 0.3333, 0.1154], ["Si", 0.5, 0.6667, 0.1154], ["Si", 0.5, 0.1667, 0.1154], ["Si", 0.6667, 0.5, 0.1154], ["Si", 0.8333, 0.8333, 0.1154], ["Si", 0.6667, 1.0, 0.1154], ["Si", 0.8333, 0.3333, 0.1154], ["Si", 0.0, 0.6667, 0.1154], ["Si", 0.0, 0.1667, 0.1154], ["C", 0.1667, 0.6667, 0.1299], ["C", 0.3333, 0.0, 0.1299], ["C", 0.1667, 0.1667, 0.1299], ["C", 0.3333, 0.5, 0.1299], ["C", 0.5, 0.8333, 0.1299], ["C", 0.5, 0.3333, 0.1299], ["C", 0.6667, 0.6667, 0.1299], ["C", 0.8333, 0.0, 0.1299], ["C", 0.6667, 0.1667, 0.1299], ["C", 0.8333, 0.5, 0.1299], ["C", 0.0, 0.8333, 0.1299], ["C", 0.0, 0.3333, 0.1299], ["Si", 0.1667, 0.6667, 0.1732], ["Si", 0.3333, 0.0, 0.1732], ["Si", 0.1667, 0.1667, 0.1732], ["Si", 0.3333, 0.5, 0.1732], ["Si", 0.5, 0.8333, 0.1732], ["Si", 0.5, 0.3333, 0.1732], ["Si", 0.6667, 0.6667, 0.1732], ["Si", 0.8333, 0.0, 0.1732], ["Si", 0.6667, 0.1667, 0.1732], ["Si", 0.8333, 0.5, 0.1732], ["Si", 0.0, 0.8333, 0.1732], ["Si", 0.0, 0.3333, 0.1732], ["C", 1.0, 0.5, 0.1875], ["C", 0.1667, 0.8333, 0.1875], ["C", 0.0, 0.0, 0.1875], ["C", 0.1667, 0.3333, 0.1875], ["C", 0.3333, 0.6667, 0.1875], ["C", 0.3333, 0.1667, 0.1875], ["C", 0.5, 0.5, 0.1875], ["C", 0.6667, 0.8333, 0.1875], ["C", 0.5, 1.0, 0.1875], ["C", 0.6667, 0.3333, 0.1875], ["C", 0.8333, 0.6667, 0.1875], ["C", 0.8333, 0.1667, 0.1875], ["Si", 1.0, 0.5, 0.2309], ["Si", 0.1667, 0.8333, 0.2309], ["Si", 0.0, 0.0, 0.2309], ["Si", 0.1667, 0.3333, 0.2309], ["Si", 0.3333, 0.6667, 0.2309], ["Si", 0.3333, 0.1667, 0.2309], ["Si", 0.5, 0.5, 0.2309], ["Si", 0.6667, 0.8333, 0.2309], ["Si", 0.5, 1.0, 0.2309], ["Si", 0.6667, 0.3333, 0.2309], ["Si", 0.8333, 0.6667, 0.2309], ["Si", 0.8333, 0.1667, 0.2309], ["C", 0.1667, 0.6667, 0.2454], ["C", 0.3333, 0.0, 0.2454], ["C", 0.1667, 0.1667, 0.2454], ["C", 0.3333, 0.5, 0.2454], ["C", 0.5, 0.8333, 0.2454], ["C", 0.5, 0.3333, 0.2454], ["C", 0.6667, 0.6667, 0.2454], ["C", 0.8333, 0.0, 0.2454], ["C", 0.6667, 0.1667, 0.2454], ["C", 0.8333, 0.5, 0.2454], ["C", 0.0, 0.8333, 0.2454], ["C", 0.0, 0.3333, 0.2454], ["H", 0.1667, 0.6667, 0.2699], ["H", 0.3333, 0.0, 0.2699], ["H", 0.1667, 0.1667, 0.2699], ["H", 0.3333, 0.5, 0.2699], ["H", 0.5, 0.8333, 0.2699], ["H", 0.5, 0.3333, 0.2699], ["H", 0.6667, 0.6667, 0.2699], ["H", 0.8333, 0.0, 0.2699], ["H", 0.6667, 0.1667, 0.2699], ["H", 0.8333, 0.5, 0.2699], ["H", 0.0, 0.8333, 0.2699], ["H", 0.0, 0.3333, 0.2699], ["O", 0.0055, 0.0703, 0.8511], ["Hf", 0.6998, 0.222, 0.6964], ["O", 0.345, 0.0786, 0.856], ["O", 0.1698, 0.3326, 0.9626], ["O", 0.0785, 0.6455, 0.781], ["O", 0.4393, 0.2805, 0.7903], ["O", 0.8705, 0.79, 0.8449], ["Hf", 0.1347, 0.8397, 0.7526], ["O", 0.5092, 0.1203, 0.7199], ["O", 0.1926, 0.5346, 0.8429], ["O", 0.8277, 0.6615, 0.6647], ["O", 0.5807, 0.1155, 0.895], ["O", 0.9621, 0.8288, 0.7742], ["O", 0.8368, 0.5035, 0.8333], ["Hf", 0.1671, 0.6412, 0.6926], ["O", 0.5455, 0.4672, 0.8493], ["O", 0.335, 0.9567, 0.772], ["Hf", 0.0092, 0.2801, 0.9284], ["Hf", 0.558, 0.2612, 0.8743], ["O", 0.9663, 0.1066, 0.7245], ["O", 0.5013, 0.512, 0.9611], ["O", 0.4271, 0.5324, 0.9035], ["Hf", 0.3006, 0.7543, 0.8551], ["O", 0.9924, 0.0127, 0.6678], ["O", 0.4269, 0.904, 0.824], ["Hf", 0.8292, 0.9267, 0.877], ["O", 0.3121, 0.7857, 0.8987], ["O", 0.0912, 0.706, 0.8485], ["O", 0.0122, 0.1554, 0.7884], ["O", 0.8334, 0.6564, 0.962], ["O", 0.1826, 0.8297, 0.6658], ["O", 0.1629, 0.2493, 0.9059], ["O", 0.9144, 0.3537, 0.7858], ["O", 0.6145, 0.6421, 0.7983], ["Zr", 0.1943, 0.1283, 0.8725], ["Hf", 0.3606, 0.5361, 0.7476], ["O", 0.1982, 0.5331, 0.7258], ["O", 0.0211, 0.6658, 0.7241], ["O", 0.6229, 0.8656, 0.9028], ["O", 0.5933, 0.2455, 0.8291], ["Hf", 0.3971, 0.0805, 0.8116], ["O", 0.7688, 0.5354, 0.7724], ["O", 0.0503, 0.9397, 0.8961], ["O", 0.3999, 0.2617, 0.8988], ["Hf", 0.3738, 0.4937, 0.8577], ["Hf", 0.6741, 0.5541, 0.6947], ["O", 0.3004, 0.4706, 0.7897], ["Hf", 0.8198, 0.4613, 0.9336], ["Hf", 0.1548, 0.1821, 0.7025], ["O", 0.787, 0.7758, 0.7157], ["Hf", 0.3409, 0.3398, 0.934], ["O", 0.6373, 0.0485, 0.7809], ["O", 0.8585, 0.2883, 0.7297], ["O", 0.0041, 0.5039, 0.6661], ["O", 0.5116, 0.4965, 0.6663], ["Hf", 0.5958, 0.6975, 0.9274], ["O", 0.333, 0.669, 0.9618], ["O", 0.6857, 0.0117, 0.7221], ["Hf", 0.4942, 0.9456, 0.7462], ["O", 0.1798, 0.0472, 0.8057], ["O", 0.4644, 0.7008, 0.8451], ["O", 0.7859, 0.7443, 0.907], ["O", 0.6676, 0.3439, 0.9632], ["O", 0.9994, 0.5001, 0.9625], ["O", 0.7459, 0.9406, 0.836], ["O", 0.6638, 0.3358, 0.6644], ["O", 0.8288, 0.2941, 0.9183], ["O", 0.3099, 0.1573, 0.6673], ["O", 0.7375, 0.4269, 0.7169], ["O", 0.123, 0.4789, 0.9111], ["Hf", 0.1873, 0.6623, 0.9315], ["O", 0.2566, 0.2961, 0.8392], ["O", 0.3352, 0.1919, 0.9622], ["O", 0.5305, 0.0074, 0.9608], ["O", 0.3042, 0.835, 0.7194], ["O", 0.1661, 0.3162, 0.6687], ["Hf", 0.7418, 0.7121, 0.7606], ["O", 0.327, 0.6677, 0.6657], ["Hf", 0.9879, 0.835, 0.9357], ["Zr", 0.6275, 0.4461, 0.8095], ["O", 0.507, 0.0267, 0.6655], ["O", 0.8732, 0.0871, 0.9065], ["O", 0.9923, 0.6571, 0.9125], ["O", 0.9994, 0.9876, 0.9629], ["O", 0.6679, 0.8298, 0.9629], ["Hf", 0.6742, 0.0603, 0.9263], ["O", 0.2583, 0.3044, 0.7407], ["O", 0.1828, 0.0094, 0.7209], ["O", 0.6628, 0.8289, 0.6643], ["O", 0.7277, 0.4575, 0.8925], ["Hf", 0.8964, 0.6478, 0.8682], ["O", 0.5558, 0.562, 0.7338], ["O", 0.4698, 0.7562, 0.7629], ["O", 0.7757, 0.9095, 0.7778], ["Hf", 0.8071, 0.9537, 0.6944], ["Hf", 0.9499, 0.9585, 0.8099], ["Hf", 0.2358, 0.2614, 0.7898], ["O", 0.811, 0.1494, 0.6673], ["Hf", 0.3339, 0.0058, 0.6909], ["O", 0.8449, 0.1619, 0.9631], ["Zr", 0.5799, 0.8348, 0.8079], ["Hf", 0.901, 0.4819, 0.7487], ["O", 0.1493, 0.8176, 0.9605], ["Hf", 0.0245, 0.5185, 0.8164], ["Hf", 0.8468, 0.1417, 0.7616]]}, "definitions": "The barrier for holes is the channel's valence edge less the insulator's, and that for electrons is the insulator's conduction edge less the channel's. By our own rule, the glass's valence edge passes over one filled level for every 20 anions, which in oxides usually puts it 0.2 to 0.7 eV under the highest, and with nitrogen can put it further. Its conduction edge passes over up to as many empty levels that are spread over fewer than ten atoms.", "run_times": ["r²SCAN and HSE06 on the channel's crystal (8 atoms): 8 s on 16 vCPUs (Intel Xeon).", "melt, quench and vibrations of the glass with PET-MAD, 6 runs (99 atoms): 1,699 to 2,197 s each on 4 vCPUs (AMD EPYC).", "r²SCAN relaxation of the glass in the DFT code, 6 runs (99 atoms): 256 to 1,039 s each on 16 vCPUs (AMD EPYC, Intel Xeon).", "levels of the glass in the DFT code, once with HSE06 and twice with dielectric-dependent PBE0, 6 runs (99 atoms): 452 to 1,726 s each on 16 vCPUs (AMD EPYC, Intel Xeon).", "melt and quench of the insulator on the channel with PET-MAD, 10 runs (273 atoms): 716 to 1,701 s each on 16 vCPUs (AMD EPYC, Intel Xeon).", "r²SCAN relaxation of the stack in the DFT code, 10 runs (369 atoms): 267 to 666 s each on 16 vCPUs (AMD EPYC, Intel Xeon)."]}